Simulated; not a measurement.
{"formula": "MgWB4", "space_group": "P6/mmm", "property": "Bader charges", "method": {"name": "r²SCAN, with Bader's analysis of the density", "program": "our DFT code", "known_error": "In our tests on over 100 crystals, our DFT code's and VASP's mean charges of an element differed by 0.01 e in the median, and by about 0.3 e at most, in perchlorates, where our DFT code's match a calculation with all the electrons."}, "notes": ["A Bader charge is not an oxidation state: in a salt it's usually smaller, and in an alloy it also counts how the atoms share the space.", "Our own script averages the atoms' charges, and gives any maximum of the density on a bond between two like atoms of a non-metal or metalloid to those atoms.", "Electrons between the atoms, as in an electride, count as an atom's unless the density has a maximum there.", "The values leave out spin–orbit coupling."], "caution": "The crystal's structure or ground state is in some doubt; see the notes after the results.", "structure": {"cell": {"a": 2.994, "c": 6.984}, "sites": [["Mg", "1a", 0, 0, 0], ["W", "1b", 0, 0, 0.5], ["B", "4h", "1/3", "2/3", 0.2575]], "relaxed_in": "r²SCAN", "starting_structure": "a calculated one, made by putting other elements into a structure from the Materials Project or the Crystallography Open Database and relaxing it with the learned potential PET-OMat"}, "values": {"mean_charges_e": {"Mg": 1.67, "W": 1.2, "B": -0.72}, "mean_basin_volumes_Å3": {"Mg": 4.9, "W": 12.1, "B": 9.3}}, "ground_state": {"method": "r²SCAN", "program": "our DFT code", "energy_above_hull_meV_per_atom": 46, "magnetic_order": "none"}, "notes_on_the_results": {"notes": ["The remaining notes are on the crystal's structure and ground state.", "Another structure of this formula, one from OQMD in space group Immm, lies 32 meV per atom below the crystal."]}, "run_times": {"this_property": ["Our DFT code, r²SCAN single point with Bader charges (6 atoms, 2,023 k-points): 15 s on 4 vCPUs (AMD EPYC)."]}}